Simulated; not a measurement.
{"formula": "Mg3(PO4)2", "space_group": "P-1", "property": "orbital make-up of the electronic states", "method": {"name": "r²SCAN, with Löwdin's projections of the states", "program": "our DFT code", "known_error": "In our tests on 61 crystals, our DFT code and VASP agreed within 0.05 eV on a centre and 1 point on a share nine times in ten, but another choice of orbitals often changes a share by 10 to 60% of itself, and typically moves a centre by 0.1 eV, or by 0.3 for an early metal's d and 0.7 for a metal's p."}, "notes": ["Our DFT code projects the states on free atoms' orbitals, made orthogonal by Löwdin's method, and our own script averages over energy, so counts and shares are approximate.", "A shell's centre is the mean energy of the middle 80% of its filled states, over all its element's atoms, and its marks are the means around their 10% and 90% points. Its count includes its share of the bonds, so a formally empty shell has one too.", "What a shell has below the lowest energy that is counted, as in the 2s bands of N, O and F, is left out, so its count can be short.", "Energies are from the valence-band top, and states are counted down to −12 eV. A shell may have gaps between its marks, so its centre is a mean and needn't be a level. Weight in a distant band can pull a mark far out, and the centre too.", "The shares of the highest filled and the lowest empty state are means over any states that are degenerate with them. Those within 0.3 eV can differ, since a flatter band nearby can outweigh that state.", "The remaining notes are on the crystal's structure and ground state.", "A real form can lie above another if it is made at high pressure or temperature. DFT can also misrank two forms, as r²SCAN puts rutile above anatase, and hcp Co above bcc.", "The gap in r²SCAN is typically 20 to 30% too narrow, by our tests."], "caution": "Some of these results are doubtful; see the notes after them.", "structure": {"cell": {"a": 8.51, "b": 8.986, "c": 9.317, "alpha": 115.93, "beta": 91.43, "gamma": 114.43}, "sites": [["Mg", "2i", 0.0153, 0.392, 0.3219], ["Mg", "2i", 0.094, 0.0217, 0.7617], ["Mg", "2i", 0.0983, 0.6925, 0.1739], ["Mg", "2i", 0.4022, 0.3181, 0.3395], ["Mg", "2i", 0.4226, 0.2004, 0.6273], ["Mg", "2i", 0.4826, 0.2068, 0.9439], ["P", "2i", 0.1709, 0.3219, 0.5937], ["P", "2i", 0.23, 0.9338, 0.05], ["P", "2i", 0.2638, 0.4272, 0.0984], ["P", "2i", 0.3225, 0.8104, 0.5525], ["O", "2i", 0.0652, 0.2333, 0.4169], ["O", "2i", 0.0903, 0.4288, 0.7179], ["O", "2i", 0.0995, 0.443, 0.0523], ["O", "2i", 0.1207, 0.947, 0.1815], ["O", "2i", 0.1223, 0.8709, 0.8815], ["O", "2i", 0.1722, 0.6388, 0.5471], ["O", "2i", 0.1744, 0.169, 0.6271], ["O", "2i", 0.2542, 0.4049, 0.2534], ["O", "2i", 0.2705, 0.2612, 0.9568], ["O", "2i", 0.2877, 0.7908, 0.0435], ["O", "2i", 0.2958, 0.8192, 0.3933], ["O", "2i", 0.3428, 0.9979, 0.6989], ["O", "2i", 0.3685, 0.4408, 0.5966], ["O", "2i", 0.3952, 0.1274, 0.1108], ["O", "2i", 0.4346, 0.6093, 0.1428], ["O", "2i", 0.4992, 0.8019, 0.5702]], "relaxed_in": "r²SCAN", "starting_structure": "a calculated one from the Materials Project"}, "values": {"filled_shells": {"P 3p": {"electrons_per_atom": 1.0, "centre_eV": -4.94, "lower_mark_eV": -5.8, "upper_mark_eV": -2.7}, "O 2p": {"electrons_per_atom": 5.2, "centre_eV": -2.65, "lower_mark_eV": -5.9, "upper_mark_eV": -0.4}}, "shares_within_0.3_eV_of_the_valence_band_top_percent": {"O 2p": 98, "the rest": 1}, "shares_within_0.3_eV_of_the_conduction_band_bottom_percent": {"O 2p": 2, "P 3p": 1, "the rest": 97}, "shares_of_the_highest_filled_state_percent": {"O 2p": 99, "the rest": 1}, "shares_of_the_lowest_empty_state_percent": {"P 3p": 1, "O 2p": 1, "the rest": 99}}, "ground_state": {"method": "r²SCAN", "program": "our DFT code", "energy_above_hull_meV_per_atom": 15, "magnetic_order": "none"}, "notes_on_the_results": {"notes": ["The rest of the states lies in shells that aren't named, such as most elements' outer s, or in no orbital, as between the atoms. At the conduction-band bottom it is so large that the named shells are a poor description. Most metals' empty p shells aren't projected on, so their neighbours' counts and shares take in part of that weight.", "The remaining notes are on the crystal's structure and ground state.", "The crystal lies 15 meV per atom above another structure of this formula, a measured one (COD 2017953) in space group P2_1/c."]}, "run_times": {"this_property": ["Our DFT code, r²SCAN single point with density of states (52 atoms, 48 k-points, 448-point k-mesh for the density of states): 4.3 min on 16 vCPUs (AMD EPYC)."]}}